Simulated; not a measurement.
{"formula": "CaSeO3", "space_group": "P2_1/m", "property": "spin–orbit splittings at the band edges", "method": {"name": "r²SCAN with spin–orbit coupling", "program": "dft", "known_error": "In our tests on 11 semiconductors with no atom heavier than tellurium, r²SCAN's split-off energies were typically 5% under the measured ones (in Carrier and Wei, arXiv:cond-mat/0403409), while its gaps are usually too narrow, and its spin splittings have had only one test against measurement (Sakano et al., arXiv:1205.3005)."}, "notes": ["The bands, and so the gap, were made self-consistent with spin–orbit coupling, with no atom moved.", "The crystal has an inversion, which with time reversal keeps every level twofold, so no band's spins are split.", "Coordinates of k are in the reciprocal axes of the conventional cell.", "The remaining notes are on the crystal's structure and ground state.", "The gap in r²SCAN is typically 20 to 30% too narrow, by our tests."], "caution": "The crystal's structure or ground state is in some doubt; see the notes after the results.", "structure": {"cell": {"a": 4.283, "b": 5.368, "c": 6.437, "beta": 111.17}, "sites": [["Ca", "2e", 0.1584, 0.25, 0.3118], ["Se", "2e", 0.4135, 0.25, 0.8482], ["O", "2e", 0.0588, 0.25, 0.9069], ["O", "4f", 0.3422, 0.0066, 0.6656]], "relaxed_in": "r²SCAN", "starting_structure": "a calculated one from the Alexandria database"}, "values": {"r²SCAN_gap_without_the_coupling_eV": 3.91, "r²SCAN_gap_with_the_coupling_eV": 3.91, "valence_top_at": "near k = (0.5, 0.29, −0.04)", "conduction_bottom_at": "near k = (0.5, 0.23, 0)", "valence_spin_splitting_meV": 0, "valence_spin_splitting_coefficient_α_eV_Å": 0, "conduction_spin_splitting_meV": 0, "conduction_spin_splitting_coefficient_α_eV_Å": 0}, "ground_state": {"method": "r²SCAN", "program": "dft", "energy_above_hull_meV_per_atom": 47, "magnetic_order": "none"}, "notes_on_the_results": {"notes": ["Without the coupling, neither edge is a threefold level that lies clear of the other bands, so no split-off energy is given.", "The remaining notes are on the crystal's structure and ground state.", "The crystal lies 47 meV per atom above another structure of this formula, one from the Materials Project in space group P2_1/c."]}, "run_times": {"this_property": ["r²SCAN+SOC single point with band energies (10 atoms, 72 k-points, with a search for the band edges over many further k-points): 11 s on 16 vCPUs (AMD EPYC)."]}}